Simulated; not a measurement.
{"reaction": "[SiO₂(OH)₂]²⁻ + C₉H₇NO ⇌ [SiO₂(C₉H₆NO)(OH)]²⁻ + H₂O", "what": "Exchange of hydroxide, oxide or water for C₉H₇NO, to give Si(IV) with 1 × 8-hydroxyquinolinate, at a net charge of −2", "ligand": {"name": "8-hydroxyquinolinate", "as_a_neutral_molecule": "C₉H₇NO", "SMILES_without_its_movable_protons,_and_with_its_donors_numbered": "[O-:1]c1cccc2ccc[n:2]c12"}, "about": "An equilibrium in water at 25 °C and infinite dilution, of the sort that decides what wet etches, cleans and polishes dissolve and keep in solution. A complex here has one central atom, and is given in its lowest form found, with whatever number of bound waters that has. Ions and ligands are crossed to fill series, so many of these species would really precipitate, polymerise or react further, or form too slowly to be seen, and none of that is considered.", "series": ["Exchange of hydroxide, oxide or water for C₉H₇NO, to give M(IV) with 1 × 8-hydroxyquinolinate, at a net charge of −2", "Exchange of hydroxide, oxide or water for L, with a charge of 0, to give Si(IV) with 1 × L, at a net charge of −2", "Exchange of hydroxide, oxide or water for C₉H₇NO, to give Si(IV) with n × 8-hydroxyquinolinate, at a net charge of −2", "Exchange of hydroxide, oxide or water for C₉H₇NO, to give Si(IV) with 1 × 8-hydroxyquinolinate, at a net charge of q"], "method": {"solvent": "There are two models of the water, both inside a continuum. The fuller one gives each solute 12 explicit outer waters, beyond any that are bound to its centre. The other has no outer waters. The continuum has no hydrogen bonds, and hydrates small or highly charged ions too weakly, so without outer waters a reaction that neutralises charge is often too favourable by many powers of ten.", "structures": "The learned potential OrbMol-v2, with a cheap continuum and corrections from DFT, searched the number of bound waters, the donors, the protons' places, the shape and the conformation. The lowest forms were then relaxed in B3LYP-D4 by PySCF, in C-PCM water with SMD's radii, with def2-SVP on H to F, def2-TZVP on heavier atoms (less the main groups' f functions), and diffuse functions on N, chalcogens and halogens. They were ranked by their free energy in ωB97M-V, the main method, less 8 kJ/mol for each bound water, which is our estimate of its gain from outer waters. The lowest was given outer waters, as were any close second and any likely form with one or two more bound waters, which may last only among outer ones. The lowest of those was then taken, by that method and the potential's vibrations, or by DFT's own where those were in doubt. It's used in every method. The model with no outer waters uses the form from which that cluster was begun, which needn't be its own lowest. Except under its clusters, a species is described below as it is with no outer waters.", "outer_waters": "The learned potential searched about 250 arrangements of the outer waters on that form, and B3LYP-D4 relaxed the whole of the likeliest cluster in which the solute keeps its protons and ligands. Its vibrations are from one-sided differences of DFT's forces, less the potential's estimate of their anharmonic error. A solute X has the chemical potential of X(H₂O)₁₂, less that of (H₂O)₁₂ at a twelfth of the liquid's concentration. One minimum so stands for the liquid's many arrangements. Bound waters may come off as it relaxes, which leaves more than 12 outer ones, and those further ones are subtracted at water's own chemical potential. The solute's conformation isn't searched again among the waters, so it may keep an inner hydrogen bond that they would really open. A free ligand, or an ion with only water's ligands, usually has the mean of two or three independent searches. Any CCSD(T) value with outer waters is ωB97M-V's, plus what CCSD(T) changes in the reaction without them, in which each proton is for this counted as H₃O⁺ less H₂O. There is none if a species has another form among the waters.", "free_energies": "All methods share the terms for nuclear motion: a rigid rotor with B3LYP-D4's unscaled harmonic vibrations, from differences of its forces, with Grimme's free-rotor entropy for modes under about 100 cm⁻¹. Small imaginary wavenumbers, which waters' nearly free turns often give, count as real. The terms include the spin's multiplicity and the symmetry number, which for a complex and its clusters is that of its donors on the nearest ideal polyhedron, halved if it's chiral and its ligand isn't. A linear complex has the whole molecule's, if that is larger. Other forms, conformers and orbital degeneracy aren't counted. Solutes are at 1 mol/L, and water is the pure liquid.", "energies": "Final energies are single points by PySCF, in the def2-TZVPD basis with density fitting, in SMD's continuum of water at 25 °C, with SMD18's radii for Br and I and at least 2 Å for each metal. Elements past Kr have def2's scalar-relativistic core potentials, and there is no other relativity, no spin–orbit coupling and no counterpoise correction. The second continuum is C-PCM, with 1.2 times the van der Waals radii (1.32 Å for H, and at least 2.4 Å for metals) and no surface tensions. The values in a vacuum are on the same structures. There most ions with two or more negative charges don't bind their last electrons, which only the basis holds in. CCSD(T) is a composite estimate of its basis limit in a vacuum, with ωB97M-V's solvation energy added: Hartree–Fock in quadruple zeta, MP2's correlation extrapolated from triple and quadruple zeta (both by PySCF), and Psi4's DLPNO-CCSD(T) less its local MP2 in triple zeta, with its normal cut-offs, but for a tight one on pairs and looser ones on triples. The bases are jun-cc-pV(n+d)Z for H, B to F and Al to Cl, cc-pwCVnZ for the d block, and aug-cc-pwCVnZ less its highest diffuse shell for the heavier p block, with core potentials from Cu on. The d block's outer cores and the heavier p block's d shells are correlated, and other cores are frozen. On 14 small reactions of ours, the local approximation was 0.014 eV (0.6% of their mean size) from canonical CCSD(T) on average, and at most 0.04 eV (3%), and bound every complex a little too weakly.", "water": "With outer waters, a water molecule's chemical potential is the step from (H₂O)₁₂ to (H₂O)₁₃, by the means of about 16 searches of each. Without them, it's that of one molecule in the continuum, at 55.34 mol/L.", "properties": "Charges, spins and Wiberg's bond orders are of ωB97M-V's orbitals in SMD, in intrinsic atomic orbitals that are built on the free atoms' Hartree–Fock orbitals. The frontier levels are that calculation's too, where the lowest empty one is often a diffuse state, and the dipole is about the centre of mass.", "tests": "Of 464 species that were searched again with twice the starts, 13 came out over 14 kJ/mol lower with outer waters, which is 2.5 powers of ten in a constant, and 13 as much higher. The largest fall was 25 kJ/mol. Of 925 searches of outer waters on ions that had several, 1 ended over 25 kJ/mol above their middle one, or the lower of two. Such a stray is left out, but wouldn't be noticed in a complex with a ligand, which nearly always has only one. In 189 reactions with no outer waters, ωB97M-V/def2-QZVPPD was 2.9 kJ/mol from the main method on average (4.2% of their free energies' mean size). In 189 reactions with no outer waters, ωB97M-V by Psi4 was 0.9 kJ/mol from the main method on average (1.3% of their free energies' mean size).", "runs": "The runs below include those on rival forms, whose warnings needn't apply to the forms that are used."}, "results": [{"model": "with 12 outer waters", "equation": "[SiO₂(OH)₂]²⁻ + C₉H₇NO ⇌ [SiO₂(C₉H₆NO)(OH)]²⁻ + H₂O", "known_error": "We found too few measured constants of this sort to check it. As a rough guide, this is the check of our binding constants. Against 553 binding constants that were measured, or follow from measured constants, ωB97M-V's values with 12 outer waters were 2.5 powers of ten off on average (50% of their mean size), with a mean error of +1.8.", "scatter": "Independent searches of one solute's outer waters scatter by about 6 kJ/mol, which here is a standard deviation of about 1.3 in the value.", "log₁₀ K of exchange": {"ωB97M-V": 2.3, "PBE0-D3(BJ)": 1.2, "r²SCAN-D4": 1.1, "CCSD(T)": 2.4}, "agreement": "The 4 methods agree in sign, and span 1.3, or 57% of ωB97M-V's value. They share the structures and the model of the water, whose errors aren't in that spread."}, {"model": "with no outer waters", "equation": "[SiO₂(OH)₂]²⁻ + C₉H₇NO ⇌ [SiO₂(C₉H₆NO)(OH)]²⁻ + H₂O", "known_error": "We found too few measured constants of this sort to check it. As a rough guide, this is the check of our binding constants. Against 553 binding constants that were measured, or follow from measured constants, ωB97M-V's values with no outer waters were 9.3 powers of ten off on average (185% of their mean size), with a mean error of +9.3.", "log₁₀ K of exchange": {"ωB97M-V": -2.5, "PBE0-D3(BJ)": -2.6, "r²SCAN-D4": -2.1, "LC-ωPBE-D3(BJ)": -2.7, "CCSD(T)": -2.4}, "agreement": "The 5 methods agree in sign, and span 0.6, or 24% of ωB97M-V's value. They share the structures and the model of the water, whose errors aren't in that spread.", "in_another_continuum": {"ωB97M-V in C-PCM": -1.9}}], "free_energy's_parts_kJ_per_mol": {"ωB97M-V energy in a vacuum": -79.0, "ωB97M-V SMD solvation": 75.5, "B3LYP-D4 nuclear motion, with spin and symmetry": 17.5, "total with no outer waters": 14.0, "ωB97M-V change to the model with outer waters": -27.3, "total with 12 outer waters": -13.3}, "species": [{"species": "[SiO₂(OH)₂]²⁻", "spin": "singlet", "coordination_number": 4, "shape": "tetrahedral", "bonds_to_the_centre": [{"donor": "O", "B3LYP-D4_lengths_Å": [1.593, 1.598], "ωB97M-V_bond_orders": [1.0, 1.0]}, {"donor": "OH", "B3LYP-D4_lengths_Å": [1.719, 1.719], "ωB97M-V_bond_orders": [0.59, 0.59]}], "ωB97M-V_charges_e": {"Si": 1.77, "OH, on average": -0.59, "O, on average": -1.3}, "most_positive_proton": {"on": "O", "ωB97M-V_charge_e": 0.391, "B3LYP-D4_bond_length_Å": 0.967}, "ωB97M-V_levels_eV": {"highest filled": -8.659, "lowest empty": 0.927}, "ωB97M-V_dipole_D": 7.81, "ωB97M-V_SMD_solvation_energy_kJ_per_mol": -1032.9, "CCSD_T1_diagnostic": 0.0175, "B3LYP-D4_zero_point_energy_kJ_per_mol": 88.7, "symmetry_number": 2, "searched": {"relaxations by the learned potential": 264, "constitutions ranked by DFT": 9, "forms that DFT began to relax": 7}, "its_clusters_with_outer_waters": [{"hydrogen_bonds_given_to_the_outer_waters": 2, "hydrogen_bonds_taken_from_them": 8, "ωB97M-V_charge_on_them_e": -0.68, "B3LYP-D4_bonds_to_the_centre_Å": {"O": [1.605, 1.613], "OH": [1.678, 1.679]}, "ωB97M-V_chemical_potential_less_that_with_no_outer_waters_kJ_per_mol": -88.7}, {"hydrogen_bonds_given_to_the_outer_waters": 2, "hydrogen_bonds_taken_from_them": 8, "ωB97M-V_charge_on_them_e": -0.65, "B3LYP-D4_bonds_to_the_centre_Å": {"O": [1.605, 1.615], "OH": [1.678, 1.683]}, "ωB97M-V_chemical_potential_less_that_with_no_outer_waters_kJ_per_mol": -84.2}, {"hydrogen_bonds_given_to_the_outer_waters": 2, "hydrogen_bonds_taken_from_them": 8, "ωB97M-V_charge_on_them_e": -0.67, "B3LYP-D4_bonds_to_the_centre_Å": {"O": [1.61, 1.61], "OH": [1.667, 1.688]}, "ωB97M-V_chemical_potential_less_that_with_no_outer_waters_kJ_per_mol": -87.5}]}, {"species": "C₉H₇NO", "spin": "singlet", "the_ligands'_movable_protons_are_on": {"phenolic O": 1}, "most_positive_proton": {"on": "O", "ωB97M-V_charge_e": 0.407, "B3LYP-D4_bond_length_Å": 0.98}, "ωB97M-V_most_negative_donor's_charge_e": -0.56, "ωB97M-V_levels_eV": {"highest filled": -8.234, "lowest empty": 0.318}, "ωB97M-V_dipole_D": 4.21, "ωB97M-V_SMD_solvation_energy_kJ_per_mol": -22.0, "CCSD_T1_diagnostic": 0.0117, "B3LYP-D4_zero_point_energy_kJ_per_mol": 367.7, "symmetry_number": 1, "searched": {"relaxations by the learned potential": 132, "constitutions ranked by DFT": 2, "forms that DFT began to relax": 4}, "its_clusters_with_outer_waters": [{"hydrogen_bonds_given_to_the_outer_waters": 1, "hydrogen_bonds_taken_from_them": 3, "ωB97M-V_charge_on_them_e": -0.1, "ωB97M-V_chemical_potential_less_that_with_no_outer_waters_kJ_per_mol": 27.9}, {"hydrogen_bonds_given_to_the_outer_waters": 1, "hydrogen_bonds_taken_from_them": 4, "ωB97M-V_charge_on_them_e": -0.1, "ωB97M-V_chemical_potential_less_that_with_no_outer_waters_kJ_per_mol": 25.1}, {"hydrogen_bonds_given_to_the_outer_waters": 1, "hydrogen_bonds_taken_from_them": 3, "ωB97M-V_charge_on_them_e": -0.1, "ωB97M-V_chemical_potential_less_that_with_no_outer_waters_kJ_per_mol": 20.0}]}, {"species": "[SiO₂(C₉H₆NO)(OH)]²⁻", "spin": "singlet", "coordination_number": 4, "shape": "tetrahedral", "bonds_to_the_centre": [{"donor": "phenolic O of C₉H₆NO", "B3LYP-D4_lengths_Å": [1.747], "ωB97M-V_bond_orders": [0.51]}, {"donor": "O", "B3LYP-D4_lengths_Å": [1.588, 1.591], "ωB97M-V_bond_orders": [1.02, 1.02]}, {"donor": "OH", "B3LYP-D4_lengths_Å": [1.701], "ωB97M-V_bond_orders": [0.62]}], "ωB97M-V_charges_e": {"Si": 1.77, "C₉H₆NO": -0.64, "O, on average": -1.28, "OH": -0.57}, "most_positive_proton": {"on": "O", "ωB97M-V_charge_e": 0.395, "B3LYP-D4_bond_length_Å": 0.968}, "ωB97M-V_levels_eV": {"highest filled": -7.781, "lowest empty": 0.56}, "ωB97M-V_dipole_D": 29.32, "ωB97M-V_SMD_solvation_energy_kJ_per_mol": -948.5, "CCSD_T1_diagnostic": 0.0151, "B3LYP-D4_zero_point_energy_kJ_per_mol": 395.8, "symmetry_number": 1, "searched": {"relaxations by the learned potential": 176, "constitutions ranked by DFT": 8, "forms that DFT began to relax": 7}, "B3LYP-D4_harmonic_wavenumbers_cm⁻¹": "39 72 93 127 174 189 204 243 268 324 375 383 418 436 456 479 501 539 604 608 662 671 723 749 772 816 818 860 870 904 910 918 973 1008 1025 1040 1056 1086 1112 1140 1183 1238 1258 1315 1357 1408 1422 1445 1501 1543 1616 1641 1661 3152 3177 3184 3193 3207 3208 3815", "B3LYP-D4_atoms_Å": "Si 0.000 0.000 0.000; O 0.060 0.729 -1.587; C -0.380 0.232 -2.745; C -0.918 -1.045 -2.879; C -1.367 -1.527 -4.130; C -1.289 -0.749 -5.267; C -0.747 0.561 -5.177; C -0.637 1.418 -6.305; C -0.103 2.678 -6.156; C 0.323 3.084 -4.867; N 0.238 2.320 -3.795; C -0.286 1.069 -3.918; H -0.991 -1.684 -1.998; H -1.781 -2.537 -4.185; H -1.634 -1.118 -6.235; H -0.979 1.059 -7.279; H -0.005 3.362 -7.002; H 0.750 4.085 -4.729; O 0.991 -1.241 0.027; O 0.735 1.269 0.861; O -1.530 -0.146 0.410; H 0.135 2.007 1.041", "its_clusters_with_outer_waters": [{"hydrogen_bonds_given_to_the_outer_waters": 1, "hydrogen_bonds_taken_from_them": 9, "ωB97M-V_charge_on_them_e": -0.76, "B3LYP-D4_bonds_to_the_centre_Å": {"phenolic O of C₉H₆NO": [1.701], "O": [1.595, 1.599], "OH": [1.673]}, "ωB97M-V_chemical_potential_less_that_with_no_outer_waters_kJ_per_mol": -98.8}], "the_first_cluster's_B3LYP-D4_atoms_Å": "Si 0.000 0.000 0.000; O 0.349 0.305 -1.636; C -0.125 -0.275 -2.747; C -0.598 -1.579 -2.790; C -1.072 -2.139 -3.999; C -1.074 -1.411 -5.171; C -0.597 -0.073 -5.166; C -0.571 0.739 -6.330; C -0.103 2.032 -6.253; C 0.340 2.519 -5.000; N 0.332 1.794 -3.897; C -0.121 0.510 -3.948; H -0.596 -2.180 -1.879; H -1.437 -3.169 -3.993; H -1.436 -1.842 -6.107; H -0.925 0.322 -7.277; H -0.070 2.682 -7.129; H 0.711 3.546 -4.911; O 0.841 -1.271 0.472; O 0.641 1.394 0.669; O -1.589 -0.044 0.172; H -0.001 2.063 1.032; O 4.677 -2.455 0.563; H 4.082 -1.954 1.186; H 4.788 -3.328 0.969; O -3.219 -2.079 -0.258; H -3.915 -1.690 -0.806; H -2.571 -1.328 -0.106; O 2.551 -2.287 -1.301; H 3.340 -2.434 -0.737; H 1.880 -1.896 -0.668; O 1.004 3.212 -1.619; H 1.031 2.583 -0.872; H 0.806 2.634 -2.411; O -1.143 3.220 1.571; H -1.847 2.580 1.832; H -1.407 3.533 0.672; O -1.654 3.870 -1.083; H -0.711 3.713 -1.327; H -2.110 3.026 -1.319; O 2.924 -1.057 2.078; H 2.107 -1.140 1.497; H 3.155 -0.106 1.998; O -2.851 1.126 2.137; H -2.383 0.636 1.387; H -3.763 1.246 1.834; O -0.281 -3.600 0.970; H 0.131 -2.703 0.775; H 0.423 -4.237 0.782; O -2.895 1.442 -1.580; H -2.664 1.103 -2.457; H -2.391 0.856 -0.934; O 3.267 -0.348 -3.100; H 3.008 -1.050 -2.448; H 4.128 -0.638 -3.436; O 3.165 1.716 1.589; H 3.728 1.902 0.823; H 2.248 1.641 1.219"}], "run_times": ["a search by a learned potential (OrbMol-v2, with a cheap continuum), with single points by B3LYP-D4 in C-PCM water in PySCF, 3 runs (3 to 18 atoms): 18 to 167 s each on 8 vCPUs (AMD EPYC, Intel Xeon).", "relaxation of the likeliest forms by B3LYP-D4 in C-PCM water, in PySCF, 3 runs (3 to 13 atoms): 17 to 113 s each on 4 vCPUs (AMD EPYC).", "a search by a learned potential (OrbMol-v2, with a cheap continuum), with single points and forces by B3LYP-D4 in C-PCM water in PySCF, 2 runs (13 to 28 atoms): 115 to 930 s each on 8 vCPUs (AMD EPYC, Intel Xeon).", "vibrations by B3LYP-D4 in C-PCM water, in PySCF, 2 runs (3 to 7 atoms): 5 to 53 s each on 4 vCPUs (AMD EPYC).", "def2-TZVPD single points in PySCF, in four functionals in SMD water, and in ωB97M-V also in C-PCM and a vacuum, 6 runs (3 to 22 atoms): 11 to 1,103 s each on 4 vCPUs (AMD EPYC).", "a search for forms with more bound waters by a learned potential (OrbMol-v2, with a cheap continuum), with single points by B3LYP-D4 in C-PCM water in PySCF, 2 runs (13 to 28 atoms): 33 to 189 s each on 8 vCPUs (AMD EPYC, Intel Xeon).", "a search of outer waters by a learned potential (OrbMol-v2, with a cheap continuum), 7 runs (43 to 58 atoms): 693 to 1,530 s each on 32 vCPUs (AMD EPYC, Intel Xeon).", "relaxation with outer waters by B3LYP-D4 in C-PCM water, in PySCF, 7 runs (43 to 58 atoms): 560 to 1,072 s each on 16 vCPUs (AMD EPYC).", "vibrations with outer waters by B3LYP-D4 in C-PCM water, in PySCF, 12 runs (43 to 58 atoms): 1,415 to 4,588 s each on 32 vCPUs (AMD EPYC, Intel Xeon).", "def2-TZVPD single points in PySCF, in three functionals in SMD water, 3 runs (43 atoms): 539 to 565 s each on 16 vCPUs (AMD EPYC).", "relaxation of the likeliest forms by B3LYP-D4 in C-PCM water, in PySCF (18 atoms): 138 s on 8 vCPUs (AMD EPYC).", "vibrations by B3LYP-D4 in C-PCM water, in PySCF, 2 runs (18 to 22 atoms): 266 to 540 s each on 16 vCPUs (AMD EPYC).", "def2-TZVPD single points in PySCF, in three functionals in SMD water, 4 runs (54 to 58 atoms): 693 to 1,378 s each on 32 vCPUs (AMD EPYC).", "relaxation of the likeliest forms by B3LYP-D4 in C-PCM water, in PySCF (28 atoms): 684 s on 16 vCPUs (AMD EPYC)."]}